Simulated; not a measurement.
{"formula": "HfZrPd", "space_group": "I4mm", "property": "orbital make-up of the electronic states", "method": {"name": "r²SCAN, with Löwdin's projections of the states", "program": "our DFT code", "known_error": "In our tests on 61 crystals, our DFT code and VASP agreed within 0.05 eV on a centre and 1 point on a share nine times in ten, but another choice of orbitals often changes a share by 10 to 60% of itself, and typically moves a centre by 0.1 eV, or by 0.3 for an early metal's d and 0.7 for a metal's p."}, "notes": ["Our DFT code projects the states on free atoms' orbitals, made orthogonal by Löwdin's method, and our own script averages over energy, so counts and shares are approximate.", "A shell's centre is the mean energy of the middle 80% of its filled states, over all its element's atoms, and its marks are the means around their 10% and 90% points. Its count includes its share of the bonds, so a formally empty shell has one too.", "Energies are from the Fermi level, and states are counted down to −12 eV, or −17 for Hf 5d and Zr 4d. A shell may have gaps between its marks, so its centre is a mean and needn't be a level. Weight in a distant band can pull a mark far out, and the centre too.", "Densities of states are of both spins, and are converged to about 5%, except beside narrow peaks and in dips. Those at the Fermi level are averaged over about 0.1 eV, so beside a steep edge they take in its tail.", "The rest of the states lies in shells that aren't named, such as most elements' outer s, or in no orbital, as between the atoms. Most metals' empty p shells aren't projected on, so their neighbours' counts and shares take in part of that weight.", "These states are calculated without spin–orbit coupling, which would split Hf 5d."], "structure": {"cell": {"a": 3.295, "c": 10.868}, "sites": [["Hf", "2a", 0, 0, 0], ["Zr", "2a", 0, 0, 0.3145], ["Pd", "2a", 0, 0, 0.6502]], "relaxed_in": "r²SCAN", "starting_structure": "a calculated one from the Alexandria database"}, "values": {"filled_shells": {"Hf 5d": {"electrons_per_atom": 3.0, "centre_eV": -1.88, "lower_mark_eV": -4.4, "upper_mark_eV": -0.4}, "Zr 4d": {"electrons_per_atom": 3.1, "centre_eV": -1.67, "lower_mark_eV": -4.2, "upper_mark_eV": -0.4}, "Pd 4d": {"electrons_per_atom": 9.2, "centre_eV": -3.87, "lower_mark_eV": -4.7, "upper_mark_eV": -2.3}}, "states_at_the_fermi_level_per_eV_per_atom": 0.62, "mean_states_per_eV_per_atom_in_ranges_from_the_fermi_level": {"−1.5 to 0 eV": 0.99, "−0.3 to 0 eV": 0.71, "0 to 0.3 eV": 0.71, "0 to 1.5 eV": 0.85}, "shares_at_the_fermi_level_percent": {"Zr 4d": 38, "Hf 5d": 33, "Pd 4d": 12, "the rest": 17}, "states_at_the_fermi_level_per_eV_per_atom_of_its_element": {"Hf 5d": 0.6, "Zr 4d": 0.7, "Pd 4d": 0.23}}, "ground_state": {"method": "r²SCAN", "program": "our DFT code", "energy_above_hull_meV_per_atom": 0, "magnetic_order": "none"}, "notes_on_the_results": {"notes": ["Within 1.5 eV of the Fermi level the density of states, per eV and atom and averaged over about 0.1 eV, is highest (2.15) at −0.90 eV. It stays above half of that from −1.08 to −0.73 eV. Within 1.5 eV of the Fermi level it is lowest (0.37) at +0.50 eV."]}, "run_times": {"this_property": ["Our DFT code, r²SCAN single point with density of states (3 atoms, 11×11×11 k-mesh, 21×21×21 k-mesh for the density of states): 51 s on 4 vCPUs (AMD EPYC)."]}}